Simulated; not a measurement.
{"formula": "C8H32N4O16P4", "space_group": "P-1", "property": "Bader charges", "method": {"name": "r²SCAN+rVV10, with Bader's analysis of the density", "program": "our DFT code", "known_error": "In our tests on over 100 crystals, our DFT code's and VASP's mean charges of an element differed by 0.01 e in the median, and by about 0.3 e at most, in perchlorates, where our DFT code's match a calculation with all the electrons."}, "notes": ["Sites are numbered by element in the order of the structure's list, and are given only where an element's atoms differ by 0.05 e or more.", "A Bader charge is not an oxidation state: in a salt it's usually smaller, and in an alloy it also counts how the atoms share the space.", "Our own script averages the atoms' charges, and gives any maximum of the density on a bond between two like atoms of a non-metal or metalloid to those atoms.", "The remaining notes are on the crystal's structure and ground state.", "In a crystal of molecules, the gap in r²SCAN+rVV10 was typically 35 to 45% narrower than by G₀W₀ in our tests."], "caution": "The crystal's structure or ground state is in some doubt; see the notes after the results.", "values": {"mean_charges_e": {"C": 0.29, "H": 0.33, "P": 3.85, "O": -1.49, "N": -1.15}, "charges_of_unlike_sites_e": {"H1": 0.52, "H2": 0.07, "H3": 0.53, "H4": 0.09, "H5": 0.1, "H6": 0.1, "H7": 0.52, "H8": 0.54, "H9": 0.09, "H10": 0.09, "H11": 0.09, "H12": 0.06, "H13": 0.64, "H14": 0.63, "H15": 0.63, "H16": 0.62, "O1": -1.54, "O2": -1.54, "O3": -1.27, "O4": -1.53, "O5": -1.27, "O6": -1.61, "O7": -1.54, "O8": -1.61}, "mean_basin_volumes_Å3": {"C": 7.9, "H": 4.0, "P": 2.9, "O": 17.8, "N": 10.8}}, "structure": {"cell": {"a": 7.387, "b": 7.836, "c": 10.155, "alpha": 81.69, "beta": 86.05, "gamma": 68.57}, "sites": [["C", "2i", 0.0432, 0.4285, 0.1381], ["C", "2i", 0.1428, 0.8149, 0.5119], ["C", "2i", 0.1688, 0.5166, 0.0518], ["C", "2i", 0.1964, 0.981, 0.5219], ["H", "2i", -0.0107, 0.0856, 0.6706], ["H", "2i", -0.1062, 0.2439, 0.3905], ["H", "2i", 0.0559, 0.2396, 0.0083], ["H", "2i", 0.0719, 0.469, 0.8114], ["H", "2i", 0.1325, 0.3201, 0.211], ["H", "2i", 0.2639, 0.7097, 0.469], ["H", "2i", 0.137, 0.7173, 0.8871], ["H", "2i", 0.0776, 0.2412, 0.5781], ["H", "2i", 0.2292, 0.586, 0.1122], ["H", "2i", 0.3176, 0.9424, 0.5887], ["H", "2i", 0.2874, 0.4142, 1.0036], ["H", "2i", 0.235, 1.0386, 0.4245], ["H", "2i", 0.2742, 0.3872, 0.485], ["H", "2i", 0.3147, 0.3273, 0.6354], ["H", "2i", 0.424, 0.5345, 0.3147], ["H", "2i", 0.4962, 0.3327, 0.2857], ["P", "2i", 0.358, 0.8968, 0.1785], ["P", "2i", 0.3457, 0.9373, 0.8854], ["O", "2i", 0.1453, 0.9866, 0.2005], ["O", "2i", 0.2055, 0.1284, 0.8889], ["O", "2i", 0.2088, 0.373, 0.5713], ["O", "2i", 0.3052, 0.8052, 0.8102], ["O", "2i", 0.3958, 0.4204, 0.3355], ["O", "2i", 0.4033, 0.8299, 0.0332], ["O", "2i", 0.4727, 0.7357, 0.2733], ["O", "2i", 0.4452, 0.0596, 0.1701], ["N", "2i", 0.05, 0.656, 0.9457], ["N", "2i", 0.0293, 0.1302, 0.5748]], "relaxed_in": "r²SCAN+rVV10", "starting_structure": "a measured one from the Crystallography Open Database"}, "ground_state": {"method": "r²SCAN+rVV10", "program": "our DFT code", "energy_above_hull_meV_per_atom": 93, "magnetic_order": "none"}, "notes_on_the_results": {"notes": ["The basins leave out 2% of the cell, where the density is under 0.001 electrons per bohr³.", "The remaining notes are on the crystal's structure and ground state.", "The crystal's relaxation moved far from the starting structure.", "Its volume ends 7% smaller than in the measured structure from which it began. The calculation leaves out thermal and zero-point expansion."]}, "run_times": {"this_property": ["Our DFT code, r²SCAN+rVV10 single point with Bader charges (64 atoms, 75 k-points): 37 s on 16 vCPUs (AMD EPYC)."]}}